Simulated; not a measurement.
{"formula": "Mg2Ti", "space_group": "P-3m1", "property": "altermagnetism and spin splitting", "method": {"name": "r²SCAN", "program": "dft", "known_error": "Its classing of a given order agreed with a second analysis for all 137 antiferromagnets in our tests, so it is as sure as the calculated order and structure."}, "notes": ["In the calculated order, spins are opposed in all of the Ti–Ti pairs at 2.79 Å and in none at 3.07 Å. The real crystal's pattern can be another."], "caution": "The crystal's structure or ground state is in some doubt; see the notes after the results.", "values": {"is_altermagnet": false, "largest_spin_moment_within_a_sphere_μB": 0.34}, "structure": {"cell": {"a": 3.071, "c": 14.984}, "sites": [["Mg", "2d", "1/3", "2/3", 0.0869], ["Mg", "2d", "1/3", "2/3", 0.739], ["Ti", "2d", "1/3", "2/3", 0.4281]], "relaxed_in": "r²SCAN", "starting_structure": "a calculated one from the Open Quantum Materials Database"}, "ground_state": {"method": "r²SCAN", "program": "dft", "energy_above_hull_meV_per_atom": 55, "magnetic_order": "antiferromagnetic", "kind_of_order_is_decided_in_this_method": false}, "notes_on_the_results": {"notes": ["It isn't an altermagnet, since an inversion takes one spin's atoms to the other's, which makes the two spins' bands the same at every k-point. None of the orders that were searched is one.", "The remaining notes are on the crystal's structure and ground state.", "Learned potentials relaxed some other structures of this formula and put them higher, and DFT didn't calculate them, so one may still be lower.", "The magnetic order is undecided, since the lowest states are too close to rank with confidence. Only some starts reach its moments, and DFT often gives such a metal moments that the real one lacks, so this one's may not be real."]}}